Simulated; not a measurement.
{"formula": "MnCr2MoO8", "space_group": "Cmmm", "property": "orbital make-up of the electronic states", "method": {"name": "r²SCAN+U (U = 1.7 eV on Mn, 1 eV on Cr and 2.7 eV on Mo), with Löwdin's projections of the states", "program": "our DFT code", "known_error": "In our tests on eleven compounds of Cr to Ni, VASP's U, which acts on other orbitals than our DFT code's, gave the d states 1 to 9 points more of the valence edge, in one made the lowest empty state another band's, and moved the d states' centre up by up to 0.4 eV and the anion's p down by up to 0.6 in the five where those were compared, while another choice of orbitals often changes a share by 10 to 60% of itself."}, "notes": ["Our DFT code projects the states on free atoms' orbitals, made orthogonal by Löwdin's method, and our own script averages over energy, so counts and shares are approximate.", "A shell's centre is the mean energy of the middle 80% of its filled states, over all its element's atoms, and its marks are the means around their 10% and 90% points. Its count includes its share of the bonds, so a formally empty shell has one too.", "What a shell has below the lowest energy that is counted, as in the 2s bands of N, O and F, is left out, so its count can be short.", "Energies are from the Fermi level, and states are counted down to −12 eV. A shell may have gaps between its marks, so its centre is a mean and needn't be a level. Weight in a distant band can pull a mark far out, and the centre too.", "The U lowers the filled states of the shell that it acts on and raises the empty ones, so these figures depend on its size.", "Densities of states are of both spins, and are converged to about 5%, except beside narrow peaks and in dips. Those at the Fermi level are averaged over about 0.1 eV, so beside a steep edge they take in its tail.", "The rest of the states lies in shells that aren't named, such as most elements' outer s, or in no orbital, as between the atoms. Most metals' empty p shells aren't projected on, so their neighbours' counts and shares take in part of that weight.", "The remaining notes are on the crystal's structure and ground state.", "r²SCAN+U can choose the wrong magnetic order, or give one to a crystal that really has none."], "caution": "The crystal's structure or ground state is in some doubt; see the notes after the results.", "values": {"filled_shells": {"Mn 3d": {"electrons_per_atom": 4.8, "centre_eV": -4.91, "lower_mark_eV": -6.8, "upper_mark_eV": -2.4}, "Cr 3d": {"electrons_per_atom": 4.0, "centre_eV": -2.97, "lower_mark_eV": -6.1, "upper_mark_eV": -0.6}, "Mo 4d": {"electrons_per_atom": 3.4, "centre_eV": -4.66, "lower_mark_eV": -7.0, "upper_mark_eV": -0.8}, "O 2p": {"electrons_per_atom": 4.9, "centre_eV": -3.89, "lower_mark_eV": -6.4, "upper_mark_eV": -1.5}}, "states_at_the_fermi_level_per_eV_per_atom": 0.27, "mean_states_per_eV_per_atom_in_ranges_from_the_fermi_level": {"−1.5 to 0 eV": 0.38, "−0.3 to 0 eV": 0.33, "0 to 0.3 eV": 0.23, "0 to 1.5 eV": 0.13}, "shares_at_the_fermi_level_percent": {"O 2p": 49, "Cr 3d": 36, "Mo 4d": 9, "Mn 3d": 3, "the rest": 4}, "states_at_the_fermi_level_per_eV_per_atom_of_its_element": {"Mn 3d": 0.085, "Cr 3d": 0.58, "Mo 4d": 0.29, "O 2p": 0.2}}, "structure": {"cell": {"a": 6.33, "b": 6.382, "c": 5.951}, "sites": [["Mn", "2a", 0, 0, 0], ["Cr", "4l", 0, 0.5, 0.2427], ["Mo", "2d", 0, 0, 0.5], ["O", "4g", 0.303, 0, 0], ["O", "4h", 0.3038, 0, 0.5], ["O", "8n", 0, 0.1947, 0.2452]], "relaxed_in": "r²SCAN+U (U = 1.7 eV on Mn, 1 eV on Cr and 2.7 eV on Mo)", "starting_structure": "a calculated one from the Alexandria database"}, "ground_state": {"method": "r²SCAN+U", "program": "our DFT code", "energy_above_hull_meV_per_atom": 38, "magnetic_order": "ferromagnetic"}, "notes_on_the_results": {"notes": ["Within 1.5 eV of the Fermi level the density of states, per eV and atom and averaged over about 0.1 eV, is highest (0.53) at −1.05 eV. Within 1.5 eV of the Fermi level it is lowest (0.002) at +0.70 eV.", "The remaining notes are on the crystal's structure and ground state.", "The electrons with a U may settle in several states, and this is the lowest that a search found in this cell.", "The crystal comes out as a metal with its U, which suits insulators: a U favours moments, and an order of charges or orbitals that would open a gap can be missed."]}, "run_times": {"this_property": ["Our DFT code, r²SCAN+U single point with density of states (12 atoms, 384 k-points, 2,475-point k-mesh for the density of states, spin-polarised): 52 s on 16 vCPUs (AMD EPYC)."]}}